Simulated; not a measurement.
{"formula": "Sr3LaFe4O12", "space_group": "Im-3m", "property": "plasma frequency and Fermi velocity", "method": {"name": "r²SCAN+U (U = 2.5 eV on Fe)", "program": "The DFT code and BoltzTraP2 26.3.1", "known_error": "In our tests on 28 metals, its plasma frequencies missed the measured ones by 13% in the median and were mostly too high, most of all in the magnets Fe and FeSn, at 1.7 and 2.6 times the measured."}, "notes": ["BoltzTraP2 interpolated the bands from 1540 irreducible k-points. The sums over the Fermi surface are at 300 K, without spin–orbit coupling. The plasma frequency is Drude's, unscreened. All electrons are taken to have one mean free path λ, which isn't calculated. Correlations that make electrons heavier are left out.", "These figures depend on the U, and this method can leave a real Mott insulator metallic.", "These are the figures of the magnetic order that is given, and can change much with that order.", "The remaining notes are on the crystal's structure and ground state.", "r²SCAN+U can choose the wrong magnetic order, or give one to a crystal that really has none."], "caution": "The crystal's structure or ground state is in some doubt; see the notes after the results.", "structure": {"cell": {"a": 7.74}, "sites": [["Sr", "6b", 0, 0.5, 0.5], ["La", "2a", 0, 0, 0], ["Fe", "8c", 0.25, 0.25, 0.25], ["O", "24h", 0, 0.2465, 0.2465]], "relaxed_in": "r²SCAN+U (U = 2.5 eV on Fe)", "starting_structure": "a guess, made by putting other elements into another crystal's structure, and relaxing or resizing it with learned potentials"}, "values": {"plasma_frequency_eV": 3.14, "rms_fermi_velocity_1e5_m_per_s": 6.46, "resistivity_times_mean_free_path_1e-16_ohm_m2": 33.7, "spin_polarisation_of_current_percent": 100}, "ground_state": {"method": "r²SCAN+U", "program": "dft", "energy_above_hull_meV_per_atom": 0, "magnetic_order": "ferromagnetic"}, "notes_on_the_results": {"notes": ["The mean plasma frequency is 3.14 eV for the majority spin and 0.00 eV for the minority spin, which add in squares. In these sums the two spins have 0.10 and 0.00 states per eV and atom. With one relaxation time, the current's spin polarisation is 100%, in favour of the majority spin.", "The remaining notes are on the crystal's structure and ground state.", "The Fe ions lie on a symmetry axis and, by a rough count from the net moment, may have their d level partly filled, and no run started from a Jahn–Teller distortion that alternates from ion to ion. So r²SCAN+U could have missed a gap that needs such a distortion, or an order of the orbitals or charges.", "The crystal comes out as a metal with its U, which suits insulators: a U favours moments, and an order of charges or orbitals that would open a gap can be missed."]}, "run_times": {"this_property": ["r²SCAN+U single point with band energies, 15 runs (20 atoms, 8×8×8 k-mesh, spin-polarised): from 16 s (bands at 20 k-points) to 63 s (bands at 320 k-points) on 16 vCPUs (AMD EPYC), summing to 11 min.", "BoltzTraP2, band interpolation and Boltzmann transport, 6 runs (20 atoms): from 7 s (7 bands, 47 irreducible k-points) to 51 s (8 bands, 1,540 irreducible k-points) on 4 vCPUs (AMD EPYC), summing to 1.7 min.", "Together these used 3.0 vCPU-hours."]}}